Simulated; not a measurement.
{"formula": "La9In3O2", "space_group": "P-3m1", "property": "magnetic ground state among collinear orders", "method": {"name": "r²SCAN", "program": "dft", "known_error": "On metals with no moment on V to Ni or in an f shell in our tests, it told rightly whether a magnet has a net moment or is an antiferromagnet in 4 of 7, gave moments to 7 of 18 that have no magnetic order, and made weak magnets' moments several times too large. Its competing phases and elements may have used one too. Put on one zero, their energies agreed within 0.13 meV per atom in nine of ten, but about one magnetic run in fifty ended in another state."}, "notes": ["The moments are spins alone, and a site's is that within a sphere whose radius is about 0.4 of its atom's shortest bond.", "A label such as La2 counts that element's sites, in the structure's order."], "caution": "Some of these results are doubtful; see the notes after them.", "values": {"magnetic_order": "antiferromagnetic", "kind_of_order_is_decided_in_this_method": true, "net_moment_μB_per_formula_unit": 0.0, "site_moments_μB": {"La2": [0.14, -0.14, 0.03, -0.03]}, "list_of_orders": [{"order": "the ground state's order", "energy_meV_per_magnetic_atom": -16.1}, {"order": "no moments", "energy_meV_per_magnetic_atom": 0}]}, "structure": {"cell": {"a": 7.235, "c": 8.888}, "sites": [["La", "3e", 0.5, 0, 0], ["La", "6i", 0.1703, 0.8297, 0.332], ["In", "1a", 0, 0, 0], ["In", "2d", "1/3", "2/3", 0.6667], ["O", "2d", "1/3", "2/3", 0.1577]], "relaxed_in": "r²SCAN", "starting_structure": "a calculated one from the Alexandria database"}, "ground_state": {"method": "r²SCAN", "program": "dft", "energy_above_hull_meV_per_atom": 59}, "notes_on_the_results": {"notes": ["By their coarse meshes of k-points, the list's energies can be several meV off.", "Spins are parallel out to 5.10 Å, and opposed in all of the La2–La2 pairs at 5.21 Å and in all at 7.20 Å. The spins form alternating (101) layers, 5.1 Å apart. Only some starts reach its moments, and DFT often gives such a metal moments that the real one lacks, so this one's may not be real.", "This is the lowest state found from eight collinear starts. The list's distances and energies, per magnetic atom, are from rougher runs with fewer k-points, on the structure relaxed from parallel spins. With the two compared states relaxed and with the full k-points, this state lies 24 meV per magnetic atom below the state without moments. The atoms that count as magnetic here are 2/9 of the La.", "In its magnetic order, a distortion strains the crystal by up to 0.7% and shifts atoms by up to 0.04 Å, which is averaged out in the structure that is given. Before that averaging, 2/3 of La2 has 1 O at 2.56 Å and 1/3 has 1 O at 2.58 Å."]}}